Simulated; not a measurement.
{"formula": "SrSnO3", "space_group": "Cmcm", "property": "point defect", "of": {"defect": "Cl on O's site", "site": ["O", "8f", 0, 0.3748, 0.5489]}, "method": {"name": "HSE06 supercell at one k-point, with the atoms held where r²SCAN left them after a search in PBEsol, and corrected for its size", "program": "VASP 6.6.1, with our DFT code for the band gap and the permittivities, and pydefect 0.10.1 for the correction"}, "notes": ["Charges from +1 to −1 were calculated, in a supercell of 50 atoms whose images lie 9.5 Å apart. There, at one mean-value k-point, away from Γ, VASP relaxed eleven defect structures with PBEsol, and then, with r²SCAN, the best at each charge that the defect held. A relaxation stops, often at its first step in the second functional, once it is predicted to gain under 4 meV more in the first or 8 meV in the second, and that gain is counted. One that runs out of steps may have up to 50 meV left. The size correction (after Kumagai and Oba) uses a static permittivity of 11.0 to 13.3 by axis. Of two sites it is on the one that is lowest at a charge of +1, by 0.52 eV in PBEsol. Its other charges were started only there, and on another site its levels may differ.", "Only the nearest neighbours are listed, so longer bonds may be left out.", "The remaining notes are on the crystal's structure and ground state.", "The gap in r²SCAN is typically 20 to 30% too narrow, by our tests."], "caution": "Some of these results are doubtful; see the notes after them.", "values": {"host_band_gap_eV": 4.13, "stable_charges": [1, 0], "further_charges_may_be_stable": true, "transition_levels": [{"charges": "+1/0", "above_valence_band_eV": 4.09, "below_conduction_band_eV": 0.03, "kind": "shallow donor"}]}, "structure": {"cell": {"a": 3.187, "b": 10.78, "c": 7.706}, "sites": [["Sr", "4c", 0, 0.2562, 0.25], ["Sn", "4a", 0, 0, 0], ["O", "4c", 0, 0.9337, 0.25], ["O", "8f", 0, 0.3748, 0.5489]], "relaxed_in": "r²SCAN", "starting_structure": "a calculated one from the Alexandria database"}, "ground_state": {"method": "r²SCAN", "program": "our DFT code", "energy_above_hull_meV_per_atom": 68, "magnetic_order": "none"}, "notes_on_the_results": {"notes": ["VASP then ran HSE06 on two of the defect's structures and on the perfect cell, with the atoms held. Those are the states that were stable in r²SCAN or might become so, and the hybrid hasn't tested any other charge. The valence-band top is the perfect cell's highest level, moved by r²SCAN's step from its k-point to the true top, and the gap of 4.1 eV is HSE06's by our DFT code. These values leave out spin–orbit coupling, which hardly changes the ground state's gap.", "As the Fermi level rises through the gap, the defect's charge goes from +1 to 0. (+1/0) is shallow: no deeper state of its electron was found, and a hydrogen-like model with a calculated band mass of 0.34 free-electron masses binds it by roughly 0.034 eV. No negative state was found to be stable in the gap (but no starting structure put a second electron into the first one's distortion).", "Counting from the valence-band top, the study from r²SCAN's energies, in the same gap, has (+1/0) at 4.06 eV. That study's energy at a charge of 0 isn't plain r²SCAN's, whose self-interaction tends to spread a carrier. The trapped electron's energy is taken from its orbital, as calculated in the same structure without that carrier. Not all of that study's levels are settled.", "At a charge of +1, it has 2 Sn at 2.52 Å, 3 Sr at 2.71 to 2.77 Å and 5 O at 2.92 to 3.03 Å, where O had 2 Sn at 2.12 Å, 3 Sr at 2.63 Å and 3 O at 2.80 to 2.87 Å, and lies 0.3 Å off the site.", "At a charge of −1 the extra electrons spread widely from each of the search's usual starting structures that settled in PBEsol, whose conduction band lies too low. So three distorted starting structures were relaxed again at a k-point where that band lies 0.61 eV higher. The lowest structure that kept those electrons localised was relaxed in r²SCAN at the usual k-point, and kept them there too.", "A shallow level's depth isn't the hybrid's own, since the model takes its mass and permittivity from the study in r²SCAN. HSE06 often makes so wide a gap too narrow, by a few tenths of an eV or, in the widest, by over 2 eV, so levels may lie further from one edge or both than is given, and one just inside the true gap may be missed.", "The remaining notes are on the crystal's structure and ground state.", "The crystal lies 68 meV per atom above another structure of this formula, a measured one (COD 9014162) in space group Pnma."], "on_the_method": {"known_error": "Twenty donors' levels were 0.13 eV from measured ones on average, but the eight deeper than 0.1 eV were 0.3 off and the worst 1.2."}}, "run_times": {"this_property": ["Our DFT code, r²SCAN single point (10 atoms, 80 k-points): 4 s on 4 vCPUs (AMD EPYC).", "Our DFT code, HSE06 single point with band energies (10 atoms, 48 k-points, bands at 1 k-point): 31 s on 16 vCPUs (Intel Xeon).", "Our DFT code, r²SCAN single point with band energies (10 atoms, 144 k-points, bands at 4 k-points): 9 s on 4 vCPUs (Intel Xeon).", "Our DFT code, r²SCAN DFPT Γ-point phonons, permittivity and Born charges with their ground state (10 atoms, 80 k-points, further k-points of its own for the field's response): 31 s on 16 vCPUs (Intel Xeon).", "pydefect, finite-size charge corrections, 15 runs: 1 to 2 s each on 4 vCPUs (AMD EPYC), summing to 23 s.", "Its runs, timed or not, include those on the perfect crystal, and the semilocal search for the defect's structures."]}}